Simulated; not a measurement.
{"step": "Si• + HF → Si–F + H", "site": "a dangling bond on Si, backed by three Si (a centre of the Pb family)", "place": "0.9 Å into the Si from interface 1, Si(110) under SiO₂", "stack": "SiO₂ on Si(110)", "series": ["a molecule that passivates one dangling bond and frees an H atom (at H121, a dangling bond on Si, backed by three Si (a centre of the Pb family)) in a stack of SiO₂ on Si(110), by the molecule", "the step X• + HF → X–F + H (X is the site's own atom), at the dangling bonds in a stack of SiO₂ on Si(110)", "X• + HF → X–F + H (X is the site's own atom), at the dangling bond that H121 leaves in a stack of SiO₂ on Si(110), and in stacks of the same bonding, by the channel's share of Ge"], "model": "The clean cell has 231 atoms and is 10.9 × 11.5 Å in the plane. It repeats 19 Å of Si and 12 Å of amorphous SiO₂, with no vacuum. In the plane the Si has r²SCAN's lattice constant (a = 5.444 Å). The film is one small, fully bonded network of about 2.3 g/cm³, which stands in for the glass. The channel's atoms with one, two and three bonds to O number 10, 1 and 0 at interface 1, and 10, 0 and 0 at interface 2. The cell is one of 48 networks that were annealed by switching bonds under a model of springs, with six H atoms on chosen sorts of site. The learned potential PET-MAD relaxed the lowest, and r²SCAN chose among eight for a low energy, a clean gap, a small field in the channel and a usual density. The cell was aged until 47 anneals and pushes with PET-MAD proposed nothing that r²SCAN put 0.01 eV lower. r²SCAN then relaxed its atoms and its period. A real interface has many local structures, and this is only one.", "method": "Plane-wave PAW DFT in our DFT code, with waves that fade out about a cutoff of 510 eV and end at 561, the one k-point (¼, ¼, ¼) and 0.01 eV of Gaussian smearing. A model of springs sketched routes for this step, with its possible partners and the sides from which they meet. A learned potential followed those, and proposed 2 routes. The meta-GGA r²SCAN took a single point at each one's top, and relaxed the ends of each, with all atoms free in a fixed lattice. It ran a climbing-image nudged elastic band of five inner images on 1 of them. The screened hybrid HSE06 then relaxed that route's ends and band again. The values in the double range-separated hybrid HISS and the long-range corrected hybrid LC-ωPBE are single points on HSE06's structures. The values in r²SCAN+rVV10 and the GGA RPBE are single points on r²SCAN's structures. The periodic images of each stage's fitted dipole are removed by this study's own model of layered dielectrics. Every functional's start, top and end were solved with a search for lower electronic states. This is one step at one site of one model, and another mechanism can be lower. The energies have no vibrations, tunnelling or temperature.", "known_errors": "Against 10 measured activation energies of H₂'s reaction with dangling bonds and of the H's loss, with zero-point terms, HSE06 was 0.35 eV off on average (16% of their size). That missed our marks, but beat predicting no change between like cases. The others' mean misses were: HISS 0.36 eV (17%), r²SCAN 0.39 eV (18%). At the Si and Ge of a channel, its barriers counted from H₂ in the gas were on average 0.33 eV too low (21%), and its energies to free an H atom 0.48 eV too high (18%). Some of the measured barriers count from H₂ dissolved in the oxide, which could move that first error by 0.1 eV (6%) either way. Those are all in Si, SiGe, SiC or SiO₂, and no other material's, passivant's or step's energy was checked. In 162 cases drawn at random, a wider search from another seed found a top over 0.1 eV lower in r²SCAN for 11, by up to 1.05 eV (65% of its barrier). In 124 cases, VASP's r²SCAN barrier on the same structures differed by 0.01 eV on average (0.9%). A site alone was relaxed once from the clean stack's structure, with no search for lower forms. ", "notes": ["In HSE06 and r²SCAN the H that is given off ends bonded to Si99, and not as a free atom."], "conventions": "The reaction energy is the end's less the start's. Each is this route's own local minimum, with the reactants or the products side by side, and their lowest form can lie well under it. Atoms keep their numbers in the clean stack, but for added ones and the site's own H, which follow those, and z runs across the layers. Each near atom is given in one periodic image, so a bond may cross the cell's edge. An IAO charge is an atom's charge in our DFT code's intrinsic atomic orbitals.", "bonds_in_HSE06": {"broken": ["F232–H233"], "formed": ["Si99–H233", "Si110–F232"]}, "barrier_eV": {"HSE06": 1.06, "HISS": 1.2, "LC-ωPBE": 1.21, "r²SCAN": 1.03, "r²SCAN+rVV10": 1.03, "RPBE": 0.92}, "reverse_barrier_eV": {"HSE06": 1.19, "HISS": 1.29, "LC-ωPBE": 1.29, "r²SCAN": 1.23, "r²SCAN+rVV10": 1.2, "RPBE": 1.14}, "reaction_energy_eV": {"HSE06": -0.13, "HISS": -0.09, "LC-ωPBE": -0.08, "r²SCAN": -0.2, "r²SCAN+rVV10": -0.17, "RPBE": -0.22}, "eV over the neutral dangling bond alone and HF in the gas": {"start": {"HSE06": 0.12, "HISS": 0.11, "LC-ωPBE": 0.16, "r²SCAN": -0.07, "r²SCAN+rVV10": -0.22, "RPBE": 0.42}, "top": {"HSE06": 1.19, "HISS": 1.31, "LC-ωPBE": 1.37, "r²SCAN": 0.97, "r²SCAN+rVV10": 0.81, "RPBE": 1.33}, "end": {"HSE06": 0.0, "HISS": 0.02, "LC-ωPBE": 0.08, "r²SCAN": -0.26, "r²SCAN+rVV10": -0.39, "RPBE": 0.2}}, "eV over the neutral passivated site alone and a free H atom": {"start": {"HSE06": -0.2, "HISS": -0.12, "LC-ωPBE": -0.02, "r²SCAN": -0.32, "r²SCAN+rVV10": -0.4, "RPBE": -0.12}, "top": {"HSE06": 0.86, "HISS": 1.08, "LC-ωPBE": 1.19, "r²SCAN": 0.72, "r²SCAN+rVV10": 0.64, "RPBE": 0.79}, "end": {"HSE06": -0.33, "HISS": -0.21, "LC-ωPBE": -0.1, "r²SCAN": -0.51, "r²SCAN+rVV10": -0.56, "RPBE": -0.34}}, "reaction_energy_between_the_separated_parts_eV": {"HSE06": 0.33, "HISS": 0.23, "LC-ωPBE": 0.18, "r²SCAN": 0.25, "r²SCAN+rVV10": 0.18, "RPBE": 0.54}, "agreement_of_the_functionals": {"spread_of_the_barrier": "0.29 eV, or 27% of HSE06's barrier", "all_give_the_reaction_energy_one_sign": true}, "paths": {"HSE06": {"distance_along_it_angstrom": [0.0, 0.69, 1.51, 2.1, 2.63, 3.24, 3.69], "uncorrected_energy_eV": [0.0, 0.1, 0.43, 1.06, 0.39, 0.02, -0.12], "lengths_angstrom": {"Si99–H233": [3.77, 3.6, 2.98, 2.62, 2.49, 1.87, 1.6], "Si110–F232": [2.78, 2.59, 2.45, 1.8, 1.63, 1.61, 1.62], "F232–H233": [0.95, 0.94, 0.93, 1.15, 1.88, 2.38, 2.31]}}, "r²SCAN": {"distance_along_it_angstrom": [0.0, 0.63, 1.18, 1.68, 2.21, 2.99, 3.59], "uncorrected_energy_eV": [0.0, 0.06, 0.26, 0.47, 1.04, 0.17, -0.19], "lengths_angstrom": {"Si99–H233": [3.8, 3.67, 3.34, 2.97, 2.67, 2.21, 1.6], "Si110–F232": [2.85, 2.65, 2.62, 2.42, 1.82, 1.62, 1.62], "F232–H233": [0.96, 0.95, 0.93, 0.93, 1.14, 2.13, 2.32]}}}, "hydrogen's_vibrations_in_r²SCAN": {"moving_atoms_with_all_others_held": ["H233"], "harmonic_modes_per_cm": {"start": [731, 869, 3185], "top": ["1058i", 423, 554], "end": [422, 523, 1505]}, "zero_point_energy_to_add_eV": {"barrier": {"H": -0.236, "D": -0.167}, "reverse_barrier": {"H": -0.091, "D": -0.065}, "reaction_energy": {"H": -0.145, "D": -0.102}}}, "rates": {"about": "Estimates as (kT/h) exp(−barrier/kT), with any zero-point term above, and with no entropy or tunnelling. They are for atoms that already lie as at that end, so the supply of a reactant isn't in them. A barrier under 0.15 eV has none, nor has a path with no top between its ends, or an end that is held or that lies over a dip. The isotope ratio is from the harmonic partition functions of the modes above. An error of 0.1 eV is a factor of 18 at 125 °C, and of 6 at 400 °C.", "forward at 125 °C": {"log10_per_second": {"HSE06": 2.5, "HISS": 0.7, "LC-ωPBE": 0.6, "r²SCAN": 2.9, "r²SCAN+rVV10": 2.9, "RPBE": 4.3}, "spread_in_decades": 3.7, "rate_over_that_with_D_for_every_moving_H": 6.5}, "forward at 400 °C": {"log10_per_second": {"HSE06": 7.0, "HISS": 5.9, "LC-ωPBE": 5.9, "r²SCAN": 7.2, "r²SCAN+rVV10": 7.2, "RPBE": 8.0}, "spread_in_decades": 2.1, "rate_over_that_with_D_for_every_moving_H": 2.9}, "reverse at 125 °C": {"log10_per_second": {"HSE06": -1.0, "HISS": -2.3, "LC-ωPBE": -2.3, "r²SCAN": -1.5, "r²SCAN+rVV10": -1.1, "RPBE": -0.4}, "spread_in_decades": 1.9, "rate_over_that_with_D_for_every_moving_H": 2.2}, "reverse at 400 °C": {"log10_per_second": {"HSE06": 4.9, "HISS": 4.2, "LC-ωPBE": 4.2, "r²SCAN": 4.6, "r²SCAN+rVV10": 4.8, "RPBE": 5.3}, "spread_in_decades": 1.1, "rate_over_that_with_D_for_every_moving_H": 1.7}}, "electrons_in_HSE06": {"gap of Si, eV": 1.13, "start": {"iao_charges": {"F232": -0.51, "H233": 0.44, "Si110": -0.06}, "hirshfeld_spins": {"Si110": 0.52}, "localised orbitals over the valence edge of Si": [{"eV": 0.22, "spin": "up", "filling": 1.0, "largest_shares": {"Si110": 0.38}}]}, "top": {"iao_charges": {"F232": -0.42, "H233": 0.23, "Si110": 0.32}, "hirshfeld_spins": {"H233": 0.21, "F232": 0.12, "Si110": 0.1, "Si99": 0.06}, "localised orbitals over the valence edge of Si": [{"eV": 0.73, "spin": "up", "filling": 1.0, "largest_shares": {"H233": 0.3, "F232": 0.1, "Si110": 0.08}}]}, "end": {"iao_charges": {"F232": -0.54, "H233": -0.05, "Si110": 0.59}, "hirshfeld_spins": {"Si86": 0.19, "H233": 0.17, "Si99": 0.12, "Si110": 0.1}, "localised orbitals over the valence edge of Si": [{"eV": 0.86, "spin": "down", "filling": 0.0, "largest_shares": {"H233": 0.17, "Si86": 0.17, "Si110": 0.09, "Si99": 0.09}}]}}, "ends_in_HSE06": {"start": [{"atom": "F232", "bonds_angstrom": {"H233": 0.951}}, {"atom": "H233", "bonds_angstrom": {"F232": 0.951}}, {"atom": "Si110", "bonds_angstrom": {"Si120": 2.313, "Si111": 2.321, "Si99": 2.331}, "bond_angles_degrees": [111.0, 112.6, 114.5]}], "end": [{"atom": "F232", "bonds_angstrom": {"Si110": 1.616}}, {"atom": "H233", "bonds_angstrom": {"Si99": 1.602}}, {"atom": "Si110", "bonds_angstrom": {"F232": 1.616, "Si111": 2.331, "Si120": 2.334, "Si99": 2.398}, "bond_angles_degrees": [105.7, 106.8, 109.5, 109.6, 109.9, 115.2]}]}, "near_atoms_in_HSE06_angstrom": {"start": {"H233": [-0.4, 0.66, 1.01], "F232": [0.06, -0.16, 1.12], "Si110": [2.16, -0.02, -0.69], "O186": [-1.03, 2.06, 0.71], "Si99": [0.72, -0.05, -2.52], "O197": [-1.36, -2.39, 0.86], "Si119": [-1.89, 1.98, -0.75], "Si109": [-2.13, -1.98, -0.53], "Si100": [-0.73, -1.92, -2.45], "Si97": [-0.59, 1.89, -2.63], "Si112": [-3.31, 0.1, -0.64], "Si157": [-0.15, 3.11, 1.64], "Si154": [-0.31, -3.15, 1.81], "O182": [0.43, 2.27, 2.88], "O227": [1.05, -3.44, 0.96], "O226": [1.02, 3.72, 0.74], "O222": [-0.15, -2.31, 3.17], "O223": [1.03, -0.13, 3.85], "Si120": [3.42, 1.92, -0.58], "Si111": [3.41, -1.98, -0.58], "Si136": [1.29, 1.45, 3.96], "Si156": [0.0, -1.25, 4.38], "O179": [4.32, 1.92, 0.8], "O170": [4.36, -2.06, 0.76]}, "top, those over 0.1 Å from the start": {"H233": [0.0, 0.0, 0.0], "F232": [0.98, -0.04, 0.6], "O186": [-1.09, 2.16, 0.75], "O197": [-1.23, -2.17, 0.84]}, "end, those over 0.1 Å from the start": {"H233": [-0.04, 0.08, -0.9], "F232": [1.43, -0.03, 0.88], "Si110": [2.21, -0.05, -0.53], "Si99": [0.63, -0.05, -2.34], "O197": [-1.19, -2.16, 0.8]}}, "run_times": ["r²SCAN relaxation in our DFT code (231 atoms): 48 s on 16 vCPUs (AMD EPYC).", "r²SCAN single point with a search for lower states in our DFT code, 6 runs (230 to 232 atoms): 91 to 229 s each on 16 vCPUs (AMD EPYC, Intel Xeon).", "sketches of the reaction's routes from a model of springs: 4 s on 2 vCPUs (Intel Xeon).", "searches for saddles and their ends with a learned potential, and not DFT (232 atoms): 57 s on one shared H100.", "r²SCAN single point in our DFT code, 2 runs (232 atoms): 51 to 54 s each on 16 vCPUs (AMD EPYC).", "r²SCAN relaxation of a reaction's end in our DFT code, 6 runs (230 to 232 atoms): 80 to 293 s each on 16 vCPUs (AMD EPYC, Intel Xeon).", "r²SCAN elastic band in our DFT code (232 atoms): 2,721 s on 16 vCPUs (Intel Xeon).", "HSE06 relaxation in our DFT code (231 atoms): 241 s on 16 vCPUs (AMD EPYC).", "HSE06 single point with a search for lower states in our DFT code (231 atoms): 36 s on one H100.", "HSE06 relaxation of a reaction's end in our DFT code, 3 runs (231 to 232 atoms): 331 to 935 s each on 16 vCPUs (AMD EPYC, Intel Xeon).", "HSE06 elastic band in our DFT code (232 atoms): 9,784 s on 32 vCPUs (AMD EPYC 9755).", "HSE06 single point with a search for lower states in our DFT code, 4 runs (231 to 232 atoms): 527 to 1,964 s each on 32 vCPUs (AMD EPYC, Intel Xeon).", "HSE06 relaxation of a reaction's end in our DFT code (230 atoms): 21 s on one H200.", "HSE06 single point with a search for lower states in our DFT code (230 atoms): 27 s on one H200.", "HISS single point with a search for lower states in our DFT code, 4 runs (231 to 232 atoms): 410 to 1,244 s each on 32 vCPUs (AMD EPYC, Intel Xeon).", "HISS single point with a search for lower states in our DFT code (231 atoms): 59 s on one H100.", "HISS single point with a search for lower states in our DFT code (230 atoms): 49 s on one H200.", "RPBE single point with a search for lower states in our DFT code, 6 runs (230 to 232 atoms): 56 to 276 s each on 16 vCPUs (AMD EPYC, Intel Xeon).", "r²SCAN+rVV10 single point with a search for lower states in our DFT code, 6 runs (230 to 232 atoms): 77 to 336 s each on 16 vCPUs (AMD EPYC, Intel Xeon).", "LC-ωPBE single point with a search for lower states in our DFT code, 4 runs (231 to 232 atoms): 1,204 to 3,570 s each on 32 vCPUs (AMD EPYC, Intel Xeon).", "LC-ωPBE single point with a search for lower states in our DFT code (231 atoms): 69 s on one H100.", "LC-ωPBE single point with a search for lower states in our DFT code (230 atoms): 70 s on one H200.", "r²SCAN displacements of hydrogen in our DFT code, 3 runs (232 atoms): 303 to 389 s each on 16 vCPUs (AMD EPYC, Intel Xeon)."]}